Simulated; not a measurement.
{"formula": "Cs2Cu3PuCl12", "space_group": "C2/m", "property": "orbital make-up of the electronic states", "method": {"name": "r²SCAN+U+rVV10 (U = 3 eV on Cu), with Löwdin's projections of the states", "program": "our DFT code", "known_error": "In our tests on eleven compounds of Cr to Ni, VASP's U, which acts on other orbitals than our DFT code's, gave the d states 1 to 9 points more of the valence edge, in one made the lowest empty state another band's, and moved the d states' centre up by up to 0.4 eV and the anion's p down by up to 0.6 in the five where those were compared, while another choice of orbitals often changes a share by 10 to 60% of itself."}, "notes": ["Our DFT code projects the states on free atoms' orbitals, made orthogonal by Löwdin's method, and our own script averages over energy, so counts and shares are approximate.", "A shell's centre is the mean energy of the middle 80% of its filled states, over all its element's atoms, and its marks are the means around their 10% and 90% points. Its count includes its share of the bonds, so a formally empty shell has one too.", "Energies are from the valence-band top, and states are counted down to −12 eV, or −17 for Cs 5p, Pu 6d and Cl 3p. A shell may have gaps between its marks, so its centre is a mean and needn't be a level. Weight in a distant band can pull a mark far out, and the centre too.", "The U lowers the filled states of the shell that it acts on and raises the empty ones, so these figures depend on its size.", "In reality the 5f states of Pu are much changed by spin–orbit coupling and by correlation, which are left out, so their figures are only a rough guide.", "The shares of the highest filled and the lowest empty state are means over any states that are degenerate with them. Those within 0.3 eV can differ, since a flatter band nearby can outweigh that state.", "The rest of the states lies in shells that aren't named, such as most elements' outer s, or in no orbital, as between the atoms. Most metals' empty p shells aren't projected on, so their neighbours' counts and shares take in part of that weight.", "The empty d shell of Cs isn't projected on, so the other atoms' shares take in part of that weight.", "The d shell of Pu is wide enough to take in part of the neighbours' states, so its weight in the filled states can be too high.", "These states are calculated without spin–orbit coupling, which would split Cs 5p.", "The remaining notes are on the crystal's structure and ground state.", "A partly filled 5f shell has several states in r²SCAN, and a calculation can end in one that is up to 0.1 eV per atom above the lowest, with another gap and another ranking of the magnetic orders. An order of the 5f electrons can distort a crystal far more here than it really does: in our tests it strained a cubic one by 3.5%.", "r²SCAN puts the filled 5f levels of plutonium too high and the empty ones too low, so the real gap may be much wider than r²SCAN's, as it was by 1.5 to 2 eV in our tests of three dioxides.", "With spin–orbit coupling a gap in r²SCAN+U+rVV10 is usually too narrow, so it needn't be nearer the real one than the gap without.", "r²SCAN+U+rVV10 can choose the wrong magnetic order, or give one to a crystal that really has none."], "caution": "The crystal's structure or ground state is in some doubt; see the notes after the results.", "structure": {"cell": {"a": 14.744, "b": 8.458, "c": 9.694, "beta": 120.25}, "sites": [["Cs", "4i", 0.3764, 0, 0.6844], ["Cu", "2a", 0, 0, 0], ["Cu", "4e", 0.25, 0.25, 0], ["Pu", "2c", 0, 0, 0.5], ["Cl", "4i", 0.0937, 0, 0.3322], ["Cl", "4i", 0.3173, 0, 0.0552], ["Cl", "8j", 0.1107, 0.2009, 0.0313], ["Cl", "8j", 0.1377, 0.2173, 0.6628]], "relaxed_in": "r²SCAN+U+rVV10 (U = 3 eV on Cu)", "starting_structure": "a calculated one from the Alexandria database"}, "values": {"filled_shells": {"Cs 5p": {"electrons_per_atom": 6.0, "centre_eV": -6.85, "lower_mark_eV": -6.9, "upper_mark_eV": -6.8}, "Cu 3d": {"electrons_per_atom": 9.4, "centre_eV": -3.43, "lower_mark_eV": -5.0, "upper_mark_eV": -1.5}, "Pu 6d": {"electrons_per_atom": 2.2, "centre_eV": null, "lower_mark_eV": null, "upper_mark_eV": -1.8}, "Pu 5f": {"electrons_per_atom": 4.9, "centre_eV": -1.09, "lower_mark_eV": -2.1, "upper_mark_eV": -0.2}, "Cl 3p": {"electrons_per_atom": 5.5, "centre_eV": -1.96, "lower_mark_eV": -4.2, "upper_mark_eV": -0.7}}, "shares_within_0.3_eV_of_the_valence_band_top_percent": {"Cl 3p": 65, "Pu 5f": 23, "Cu 3d": 9, "the rest": 2}, "shares_within_0.3_eV_of_the_conduction_band_bottom_percent": {"Cu 3d": 56, "Cl 3p": 39, "the rest": 5}, "shares_of_the_highest_filled_state_percent": {"Cl 3p": 75, "Pu 5f": 16, "Cu 3d": 8, "the rest": 1}, "shares_of_the_lowest_empty_state_percent": {"Cu 3d": 60, "Cl 3p": 36, "the rest": 4}, "other_spins_edge_below_the_valence_band_top_eV": 0.09, "other_spins_edge_above_the_conduction_band_bottom_eV": 0.51, "top_and_bottom_have_opposite_spins": true}, "ground_state": {"method": "r²SCAN+U+rVV10", "program": "our DFT code", "energy_above_hull_meV_per_atom": 85, "magnetic_order": "ferrimagnetic", "kind_of_order_is_decided_in_this_method": false}, "notes_on_the_results": {"notes": ["Part of Pu 6d lies far down, among the s bands, which pull its lower mark down to −14.1 eV, and can pull its centre too, which comes out at −5.22 eV, so neither is given as a value.", "The highest energy at which Cs 5p holds most of the states is −6.81 eV, and the next band begins 0.60 eV above that.", "The remaining notes are on the crystal's structure and ground state.", "The crystal's relaxation began in space group R-3m with 18 atoms in the primitive cell, and didn't keep that symmetry.", "The ground state's moments on plutonium are the spins alone, without the orbital moments that spin–orbit coupling brings. The real moments on plutonium, and their order, may be quite different, or they may vanish.", "The electrons with a U may settle in several states, and this is the lowest that a search found in this cell."]}, "run_times": {"this_property": ["Our DFT code, r²SCAN+U+rVV10 single point with density of states (18 atoms, 180 k-points, 567-point k-mesh for the density of states, spin-polarised): 10 min on 16 vCPUs (Intel Xeon)."]}}